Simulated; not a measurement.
{"formula": "RbAgHfS3", "space_group": "P2_1/m", "property": "band gap", "method": {"name": "HSE06, without phonons or spin–orbit coupling, but for the values that name the coupling", "program": "dft", "known_error": "In our tests on nine compounds of Cu with an early transition metal, HSE06 was usually too wide, by 0.3 eV on average, and in two such oxides of Ag it was within 0.25."}, "notes": ["The change that spin–orbit coupling makes to the gap is from HSE06 made self-consistent with it.", "Coordinates of k are in the reciprocal axes of the conventional cell."], "structure": {"cell": {"a": 8.555, "b": 3.838, "c": 9.626, "beta": 110.81}, "sites": [["Rb", "2e", 0.2373, 0.25, 0.2685], ["Ag", "2e", 0.0699, 0.25, 0.6074], ["Hf", "2e", 0.682, 0.25, 0.1546], ["S", "2e", 0.1311, 0.25, 0.8794], ["S", "2e", 0.531, 0.25, 0.8657], ["S", "2e", 0.7444, 0.25, 0.4287]], "relaxed_in": "r²SCAN", "starting_structure": "a calculated one from the Open Quantum Materials Database"}, "values": {"band_gap_eV": 1.84, "gap_type": "indirect", "valence_top_at": "Γ", "conduction_bottom_at": "zone-boundary point k = (0, 0, 0.5)", "least_direct_gap_eV": 1.9, "least_direct_gap_at": "Γ", "band_gap_with_spin_orbit_eV": 1.84, "least_direct_gap_with_spin_orbit_eV": 1.9}, "ground_state": {"method": "r²SCAN", "program": "dft", "energy_above_hull_meV_per_atom": 0, "band_gap_eV": 1.27, "band_gap_with_spin_orbit_eV": 1.26, "magnetic_order": "none"}, "run_times": {"this_property": ["HSE06 single point with band energies, 2 runs (12 atoms): 16 s (18 k-points, bands at 1 k-point) and 43 s (70 k-points, bands at 3 k-points) on 16 vCPUs (Intel Xeon).", "HSE06+SOC single point with band energies (12 atoms, 18 k-points, bands at 1 k-point): 48 s on 32 vCPUs (Intel Xeon).", "Together these used 41 vCPU-minutes."]}}